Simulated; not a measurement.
{"formula": "AgCd2GaS4", "space_group": "Pmn2_1", "property": "the band gap in the modified Becke–Johnson potential, a semilocal stand-in for a hybrid", "method": {"name": "the mBJ potential, starting from the crystal as relaxed in r²SCAN", "program": "VASP 6.6.1", "run_in": "mBJ", "in_general": "Tran and Blaha's potential (2009) is made for gaps. It is self-consistent on the ground state's structure and magnetic order, without spin–orbit coupling. In our tests against measured gaps, it erred by 0.2 eV without bias for 29 common s–p semiconductors, where r²SCAN was 0.55 too low. mBJ averaged 0.7 too low for wide-gap insulators, 0.4 for empty d shells and 1.3 for copper(I). Open d shells can be far off. VASP gives the potential and its levels, and our own scripts find the band edges.", "caveats": ["The authors of mBJ fitted its two parameters to the measured band gaps of 23 solids, and this crystal may have been among them."]}, "structure": {"cell": {"a": 8.178, "b": 6.926, "c": 6.631}, "sites": [["Ag", "2a", 0, 0.1596, 0], ["Cd", "4b", 0.2472, 0.3239, 0.496], ["Ga", "2a", 0, 0.8228, 0.4998], ["S", "2a", 0, 0.1338, 0.6146], ["S", "2a", 0, 0.8201, 0.1557], ["S", "4b", 0.2324, 0.6749, 0.6125]], "relaxed_in": "r²SCAN", "starting_structure": "a measured one from the Crystallography Open Database"}, "values": {"band_gap_in_mBJ_in_eV": 2.47, "excess_of_the_least_direct_gap_over_the_band_gap_in_mBJ_in_eV": 0}, "notes_on_the_results": {"notes": ["Band gap in mBJ, by VASP, on the structure that r²SCAN gave: 2.47 eV, direct, at Γ.", "The potential's strength c, which follows from the cell's mean of |∇ρ|/ρ, is 1.29. Becke and Johnson's own potential has c = 1.", "Band gap in r²SCAN itself, by our DFT code in the ground state: 1.59 eV, direct, at Γ."]}, "run_times": {"this_calculation": ["VASP, mBJ ground state and band-edge search (16 atoms, 36 k-points): 6.8 min on 16 vCPUs (AMD EPYC)."]}}